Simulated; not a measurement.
{"formula": "MgTi11O20", "space_group": "Cm", "property": "surface energy and band edges", "of": {"face": "(0 4 1)", "terminations": ["O, with O at 0.16 Å and 2 O at 0.40 Å beneath it as cut", "2 Ti, with 2 O at 0.30 Å, 2 O at 0.44 Å, 2 Ti at 0.74 Å and 2 O at 0.99 Å beneath it as cut"]}, "method": {"name": "r²SCAN+U (U = 1.4 eV on Ti) on a slab", "program": "dft"}, "notes": ["The cut breaks 13.1 Ti–O (1.84 to 2.20 Å) and 1.9 Mg–O (2.00 to 2.16 Å) bonds per nm², for the two new faces together.", "The slab's two sides differ, so its energy and stress are their means, and any pair of numbers is in the order of the terminations.", "With a U, the d or f electrons at a face may have several states, and no other was sought.", "The slab is bare and stoichiometric. A learned potential (PET-OMat) chose its cut.", "The remaining notes are on the crystal's structure and ground state.", "r²SCAN+U can choose the wrong magnetic order, or give one to a crystal that really has none.", "A U can give moments to a compound with one d electron that really has none, as it does the metal SrVO₃, and VO₂, whose ions really pair."], "caution": "Some of these results are doubtful; see the notes after them.", "values": {"mean_surface_energy_J_per_m2": null, "ionisation_energy_eV": null, "electron_affinity_eV": null}, "structure": {"cell": {"a": 7.582, "b": 19.996, "c": 5.304, "beta": 110.71}, "sites": [["Mg", "2a", -0.0064, 0, -0.0109], ["Ti", "2a", 0.4933, 0, 0.0038], ["Ti", "4b", 0.3029, 0.2499, 0.2266], ["Ti", "4b", 0.3251, 0.0942, 0.3398], ["Ti", "4b", 0.3325, 0.4069, 0.3457], ["Ti", "4b", 0.4681, 0.1563, 0.8864], ["Ti", "4b", 0.4669, 0.3443, 0.8829], ["O", "2a", 0.2902, 0, 0.1319], ["O", "2a", 0.7708, 0, 0.1489], ["O", "4b", 0.0137, 0.2503, 0.069], ["O", "4b", 0.0571, 0.4096, 0.2387], ["O", "4b", 0.0503, 0.0899, 0.2307], ["O", "4b", 0.2385, 0.3399, 0.9951], ["O", "4b", 0.251, 0.1605, 0.9911], ["O", "4b", 0.3733, 0.3185, 0.5096], ["O", "4b", 0.3808, 0.1845, 0.5324], ["O", "4b", 0.4189, 0.4328, 0.6901], ["O", "4b", 0.4301, 0.0656, 0.7288]], "relaxed_in": "r²SCAN+U (U = 1.4 eV on Ti)", "starting_structure": "a calculated one from the Materials Project", "slab": {"atoms": 192, "thickness_A": 21.1, "surface_cell": {"a": 7.58, "b": 14.09, "gamma": 90.2}}}, "ground_state": {"method": "r²SCAN+U", "program": "dft", "energy_above_hull_meV_per_atom": 0, "magnetic_order": "antiferromagnetic"}, "notes_on_the_results": {"notes": ["Those differ slightly, which adds to the error of any difference between the runs, and can by itself fail a check.", "As cut, the slab has an electric field inside, from a polar cut or from charge that passes between its sides, and it wasn't relaxed. Another termination of this face needn't have one. Such a field tilts a slab's levels, and makes its energy depend on its thickness. So its figures are unreliable, and none is given as a value.", "The remaining notes are on the crystal's structure and ground state.", "An estimate puts this formula's other structure higher. It rests on a stored DFT result in the DFT code's r²SCAN+U+rVV10, shifted by a fit to the scale of the DFT code's r²SCAN+U. Only the shift depends on a structure that a learned potential relaxed."], "on_the_method": {"known_error": "None applies, since it gives no value."}}, "run_times": {"this_property": ["The learned potential PET-OMat, first guess at the structure, which DFT may not use (64 atoms): 11 s on 4 vCPUs (Intel Xeon).", "The learned potential PET-OMat, screening and relaxations of candidate slabs, 6 runs: from 8 s (at most 96 atoms) to 13 min (at most 200 atoms, 13 faces) on 16 vCPUs (AMD EPYC), summing to 18 min.", "r²SCAN+U single point, 10 runs (spin-polarised): from 60 s (64 atoms, 48 k-points) to 38 min (192 atoms, 8 k-points, cell with vacuum) on 16 vCPUs (AMD EPYC), summing to 1.9 h.", "r²SCAN+U single point, 3 runs (spin-polarised, cell with vacuum): from 34 min (192 atoms, 8 k-points) to 89 min (192 atoms, 32 k-points) on 32 vCPUs, summing to 3.0 h.", "r²SCAN+U single point, out of memory, 2 runs (spin-polarised, cell with vacuum): 13 s (320 atoms, 16 k-points) and 29 s (192 atoms, 32 k-points) on 32 vCPUs (AMD EPYC).", "r²SCAN+U relaxation in a fixed cell, with its SCF unconverged (128 atoms, 9 k-points, spin-polarised, cell with vacuum): 56 min on 32 vCPUs (AMD EPYC).", "r²SCAN+U relaxation in a fixed cell, out of memory (128 atoms, 9 k-points, spin-polarised, cell with vacuum): 29 s on 32 vCPUs (AMD EPYC).", "r²SCAN+U relaxation in a fixed cell (128 atoms, 9 k-points, spin-polarised, cell with vacuum, 14 steps): 3.4 h on 32 vCPUs (AMD EPYC).", "r²SCAN+U relaxation in a fixed cell, 2 runs (spin-polarised): 6.2 min (64 atoms, 48 k-points, 7 steps) and 50 min (128 atoms, 9 k-points, cell with vacuum, 10 steps) on 16 vCPUs (AMD EPYC).", "r²SCAN+U relaxation in a fixed cell (192 atoms, 9 k-points, spin-polarised, cell with vacuum, 12 steps): 19 min on 32 vCPUs (AMD EPYC).", "r²SCAN+U single point with band energies, 3 runs (spin-polarised): from 30 s (64 atoms, 12 k-points, bands at 1 k-point) to 22 min (192 atoms, 12 k-points, bands at 17 k-points, cell with vacuum) on 16 vCPUs (AMD EPYC), summing to 23 min.", "HSE06 single point with band energies (64 atoms, 10 k-points, bands at 2 k-points, spin-polarised): 2.8 min on 32 vCPUs (AMD EPYC).", "HSE06 single point, with its SCF unconverged (128 atoms, 6 k-points, spin-polarised, cell with vacuum): 26 min on 32 vCPUs (AMD EPYC).", "HSE06 single point (128 atoms, 6 k-points, spin-polarised, cell with vacuum): 12 h on 32 vCPUs (Intel Xeon).", "Together these used 686 vCPU-hours.", "These runs were for 5 cuts of its faces together."]}}